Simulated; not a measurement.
{"step": "Ru(cymene)(tmm)* + O* → Ru(tmm)* + cyclo[C(CH(CH3)2)CH(O)CHC(CH3)CHCH]*", "abbreviations": {"tmm": "trimethylenemethane, C4H6", "cymene": "p-cymene, C10H14"}, "face": "Ru(0001)", "about": "Part of a network of reactions for the thermal atomic layer deposition of Ru on itself. The slab was cut from the crystal at rev-vdW-DF2's lattice (a = 2.711, c = 4.276 Å), and is 6.4 Å thick, with its lowest 50% of atoms held. In rev-vdW-DF2's tests of this slab with Cl, CO and an adatom, a finer k-mesh than the energies' moved an energy of adsorption by up to 0.01 eV (0.5%), a wider cell (where the site was the same) by 0.01 eV (0.6%), and more held layers by 0.07 eV (3.3%), where the percentages are of those energies' mean size.", "method": "Plane-wave PAW DFT in our DFT code. rev-vdW-DF2 made the structures and vibrations, from starts that learned potentials proposed, and r²SCAN+rVV10, optB88-vdW and RPBE are single points on those structures. optB88-vdW is close kin to rev-vdW-DF2, so their agreement shows little, and RPBE has no dispersion, so it binds large fragments too weakly. A star marks what is adsorbed. Each fragment is alone in its cell on a clean face, where a film that grows is crowded and rough. Energies are electronic, with no zero-point energy unless they say so. The slab is Ru100, with its lowest 50 atoms held, in a cell of 1.59 nm² by 27.5 Å, with a dipole correction. Its k-mesh is 2×2 shifted for structures and 3×3 shifted for energies, which are extrapolated from a Gaussian smearing of 0.2 eV. Each energy had a search for lower electronic states. rev-vdW-DF2's also tested for a magnet, and the other methods have spin only where it found one. Wavenumbers are with the slab held still, so by the reduced mass the stretch of a bond to one of its atoms is too low, by up to about half where that atom is much the lighter. Reactants and products are each at their lowest found, and apart, from runs that aren't among those timed here. For a metal complex that any cycle doses, a whole silane, H2, O2, O3 and N2O, that is only among the forms in which it lands from the gas. Atoms count as bonded within 1.22 times the sum of their covalent radii plus 0.1 Å, and hollows of different stacking aren't told apart.", "search": "The learned potential PET-MAD began 64 scans, and refined the lowest. Another learned potential climbed from 32 copies of the lowest tops. DFT tried 4 of the lowest paths, and a lower one may exist. Moves between sites and conformers are taken to be faster than the step. One calculator jumped between all these structures, which is the likely cause of any warning on its trajectory's energy.", "known_errors": ["Against 15 barriers of small molecules on Ru, Rh, Ir and NiAl, derived from measurements (three are those of functionals that match molecular beams, one of them RPBE), the mean absolute error was 0.41 eV (46% of the mean size) in rev-vdW-DF2, 0.50 (55%) in r²SCAN+rVV10, 0.35 (39%) in optB88-vdW and 0.16 (18%) in RPBE. On average rev-vdW-DF2 put the 7 from the gas 0.56 eV (77%) too low, the 5 splittings on the surface 0.29 eV (31%) too low and the 3 recombinations 0.28 eV (22%) too high. In rev-vdW-DF2, 29 differences between them of over 0.2 eV (0.87 on average) were 58% off, and 86% had the right sign. So rev-vdW-DF2 missed our pass mark (0.2 eV and 25%, with differences under 50% off and 85% right in sign). RPBE met it. Trends between faces are barely tested. No measured case had a halogen, a precursor or a large ligand, or was on Mo or a silicide.", "In all 26 whole reactions that were checked against tabulated enthalpies (of metal halides, carbonyls and RuO₄), all four methods put the way from the gaseous precursor to the film too far uphill, by a mean 1.6 to 1.9 eV a molecule (47% to 57% of the mean size). Their spread doesn't show this error, and how it's shared among the steps is unknown.", "A random 162 steps were searched again on PET-MAD alone, about three times as hard and from another seed. In rev-vdW-DF2 its top was over 0.1 eV lower (about 14% of a typical barrier) in 24, and that much higher in 11. Only 10 of the lower ones were converged saddles that lead to the products, and those were at most 0.5 eV lower.", "As a test of the program alone, VASP made r²SCAN+rVV10 single points on the same structures for 1099 steps of smaller fragments without spin. Its barriers differed from our DFT code's by a mean 0.004 eV (0.6% of their mean size), and by at most 0.03."], "outcome": "On the lowest proposed path DFT couldn't converge this step's saddle, so the barrier is only an estimate, which may be too high or too low. The top is no stationary point: DFT relaxed it with its reacting coordinates held where PET-MAD's path was highest, and with springs on any other bond within the adsorbate that was about to part. Its distances from the slab were held too, as a first relaxation slid away from that point or was otherwise unsound. ", "reaction_energy_eV": {"rev-vdW-DF2": -1.52, "r²SCAN+rVV10": -1.71, "optB88-vdW": -1.29, "RPBE": -0.69, "range": "1.02 eV, 78% of their mean size (0.42 eV without RPBE)", "signs": "agree"}, "in_rev-vdW-DF2": {"apart": {"Ru(cymene)(tmm)*": "C to 1 Ru (×3); H to 1 Ru", "O*": "O to 3 Ru", "Ru(tmm)*": "Ru to 4 Ru; C to 1 Ru; C to 3 Ru; C to 2 Ru", "cyclo[C(CH(CH3)2)CH(O)CHC(CH3)CHCH]*": "H to 1 Ru; C to 1 Ru (×5); O to 1 Ru"}, "at_the_top": {"bonds_to_the_slab_Å": {"O36–Ru(s)": [1.97, 1.98, 2.03]}, "own_bonds_Å": {"Ru1–C2": 2.12, "Ru1–C5": 2.01, "C2–C5": 1.45, "Ru1–C6": 2.14, "C5–C6": 1.44, "Ru1–C9": 2.1, "C5–C9": 1.46, "C12–C16": 1.5, "C16–C17": 1.39, "C17–C19": 1.41, "C19–C21": 1.39, "C21–C22": 1.51, "C22–C24": 1.53, "C22–C28": 1.52, "Ru1–C32": 2.32, "C21–C32": 1.43, "Ru1–C34": 2.4, "C16–C34": 1.41, "C32–C34": 1.43}, "bader_charge_e": -0.75, "bader_charges_e": {"Ru1": 0.52, "C2": -0.13, "C5": -0.07, "C6": -0.12, "C9": -0.12, "C12": 0.02, "C16": 0.01, "C17": -0.01, "C19": -0.01, "C21": 0.0, "C22": 0.06, "C24": 0.01, "C28": 0.02, "C32": -0.21, "C34": -0.13, "O36": -0.87}, "work_function_eV": {"clean": 5.29, "with_it": 4.18}, "d_band_centre_of_the_bonded_atoms_when_clean_eV": -1.46, "largest_move_of_a_slab_atom_Å": 0.13, "wavenumbers_cm-1": "55i 7 23 34 44 51 68 70 81 88 92 103 124 137 198 211 246 259 289 315 339 346 358 386 398 406 413 427 431 437 465 493 506 567 612 669 693 695 716 720 735 739 782 803 842 875 882 888 895 920 921 926 944 965 971 993 997 1004 1010 1029 1038 1086 1102 1147 1159 1175 1210 1257 1265 1300 1310 1332 1337 1347 1356 1367 1405 1409 1410 1413 1423 1429 1439 1441 1447 1451 1536 1541 2521 2536 2694 2878 2888 2890 2907 2934 2956 2971 2987 3002 3014 3019 3022 3053 3053 3072 3104 3105"}}, "notes": ["Ru(cymene)(tmm)* is taken as it lands from the gas, with no full bond from its Ru to the slab. A form with one may be much lower, and may be the one in which it lands on another face.", "Whatever has over nine atoms other than H is in a wider cell than the rest. Each energy is taken against its own cell's clean slab."], "run_times": ["a search for a fragment's poses with the learned potential PET-MAD (135 atoms): 1,266 s on 16 vCPUs (AMD EPYC).", "a search for a step's saddles with the learned potential PET-MAD (136 atoms): 6,694 s on 16 vCPUs (AMD EPYC).", "rev-vdW-DF2 search for a saddle and its ends in our DFT code, with the learned potential PET-MAD choosing the steps (136 atoms): 19,362 s on 16 vCPUs (AMD EPYC).", "rev-vdW-DF2 relaxation of a slab in our DFT code (100 atoms): 82 s on 16 vCPUs (AMD EPYC).", "rev-vdW-DF2 single point on a slab in our DFT code, with a search for lower electronic states, 3 runs (100 to 136 atoms): 43 to 1,746 s each on 16 vCPUs (AMD EPYC).", "r²SCAN+rVV10 single point on a slab in our DFT code, with a search for lower electronic states, 2 runs (100 to 136 atoms): 330 to 1,459 s each on 16 vCPUs (AMD EPYC, Intel Xeon).", "optB88-vdW single point on a slab in our DFT code, with a search for lower electronic states, 2 runs (100 to 136 atoms): 94 to 197 s each on 16 vCPUs (AMD EPYC).", "RPBE single point on a slab in our DFT code, with a search for lower electronic states, 2 runs (100 to 136 atoms): 73 to 375 s each on 16 vCPUs (AMD EPYC, Intel Xeon).", "searches for saddles and their ends with a learned potential, and not DFT (136 atoms): 45 s on one shared H100.", "rev-vdW-DF2 relaxation of a held top in our DFT code, with the learned potential PET-MAD choosing the steps (136 atoms): 282 s on 16 vCPUs (AMD EPYC).", "rev-vdW-DF2 force constants of an adsorbate by finite differences in our DFT code, 6 runs (136 atoms): 1,304 to 1,891 s each on 16 vCPUs (AMD EPYC)."]}